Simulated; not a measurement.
{"formula": "Sr2PtCuIn4", "space_group": "Amm2", "property": "relaxed structure and formation energy", "method": {"name": "r²SCAN", "program": "dft", "known_error": "On alloys and other crystals with few anions or none in our tests, it missed measured formation enthalpies by 0.05 eV per atom and volumes by 1.5% on average. Its competing phases and elements may have used any of our builds. Put on one zero, their energies agreed within 0.13 meV per atom in nine of ten, but about one magnetic run in fifty ended in another state."}, "notes": ["A learned potential took the relaxation's first steps, and DFT finished it. No distortion of lower symmetry was looked for, except any that an order of spins or orbitals brings, so the crystal may be unstable against one.", "The values with spin–orbit coupling rest on a further run, with no atom moved. All the others leave it out.", "The hull is built from a list of measured and predicted phases of these elements, in the same method. Most of those were relaxed by a learned potential and then loosely by DFT, which in a few left the potential's cell as it was.", "In our tests the cohesive energies of 22 transition metals missed by 0.4 eV per atom on average, and a compound carries its elements' errors in proportion.", "The states at the Fermi level are averaged over about 0.1 eV.", "A label such as Sr1 counts that element's sites, in the structure's order.", "The formation energy is relative to fcc Sr (ferromagnetic in r²SCAN, unlike the real metal; the moments lower that metal by about 8 meV per Sr atom), fcc Pt, fcc Cu and tetragonal In.", "Our list of phases has no other structure of this formula, so none was compared."], "structure": {"cell": {"a": 7.79, "b": 4.455, "c": 11.32}, "sites": [["Sr", "2a", 0, 0, 0], ["Sr", "2b", 0.5, 0, 0.1154], ["Pt", "2a", 0, 0, 0.2787], ["Cu", "2b", 0.5, 0, 0.8345], ["In", "4c", 0.1991, 0, 0.7148], ["In", "4c", 0.3079, 0, 0.4043]], "relaxed_in": "r²SCAN", "before_relaxation": {"source": "a calculated one from the Open Quantum Materials Database", "space_group": "Amm2", "cell": {"a": 7.91, "b": 4.517, "c": 11.18}, "sites": [["Sr", "2a", 0, 0, 0], ["Sr", "2b", 0.5, 0, 0.1207], ["Pt", "2a", 0, 0, 0.2807], ["Cu", "2b", 0.5, 0, 0.8384], ["In", "4c", 0.1989, 0, 0.7139], ["In", "4c", 0.3067, 0, 0.4106]]}}, "values": {"formation_energy_eV_per_atom": -0.589, "energy_above_hull_meV_per_atom": 44, "cohesive_energy_eV_per_atom": 3.43, "band_gap_eV": 0.0, "states_at_fermi_level_per_eV_per_atom": 0.4, "unenhanced_sommerfeld_coefficient_mJ_per_K2_per_mol_of_atoms": 0.94, "density_g_per_cm3": 7.55, "volume_Å3_per_atom": 24.56, "magnetic_order": "none", "formation_energy_with_spin_orbit_eV_per_atom": -0.583, "band_gap_with_spin_orbit_eV": 0.0, "states_at_fermi_level_with_spin_orbit_per_eV_per_atom": 0.4, "dimensions_of_bonding": 3, "is_polar": true, "nearest_neighbours_Å": {"Cu–In": 2.71, "Pt–In": 2.79, "Sr–Pt": 3.16, "Sr–Cu": 3.18}, "neighbours": {"Sr1": "3 Pt (1 at 3.16 and 2 at 3.35 Å), 10 In (4 at 3.45, 2 at 3.58 and 4 at 3.64 Å) and 2 Sr at 4.11 Å", "Sr2": "3 Cu (1 at 3.18 and 2 at 3.33 Å), 10 In (4 at 3.42, 4 at 3.59 and 2 at 3.60 Å) and 2 Sr at 4.11 Å", "Pt": "6 In (2 at 2.79 and 4 at 2.81 Å) and 3 Sr (1 at 3.16 and 2 at 3.35 Å)", "Cu": "6 In (2 at 2.71 and 4 at 2.80 Å) and 3 Sr (1 at 3.18 and 2 at 3.33 Å)", "In1": "1 Cu at 2.71 Å, 2 Pt at 2.81 Å, 4 In (1 at 3.10, 2 at 3.21 and 1 at 3.62 Å) and 5 Sr (2 at 3.42, 1 at 3.58 and 2 at 3.64 Å)", "In2": "1 Pt at 2.79 Å, 2 Cu at 2.80 Å, 4 In (1 at 2.99, 2 at 3.21 and 1 at 3.62 Å) and 5 Sr (2 at 3.45, 2 at 3.59 and 1 at 3.60 Å)"}, "lowest_mixture_of_other_formulas": [{"formula": "SrPtIn2", "space_group": "Cmcm", "share_of_atoms": 0.5, "formation_energy_eV_per_atom": -0.8, "structure_is_from": "the Materials Project"}, {"formula": "SrIn2", "space_group": "P6_3/mmc", "share_of_atoms": 0.375, "formation_energy_eV_per_atom": -0.621, "structure_is_from": "the Materials Project"}, {"formula": "Cu", "share_of_atoms": 0.125}], "energy_above_that_mixture_meV_per_atom": 44}, "notes_on_the_results": {"notes": ["No moments survive from a start with parallel spins."]}, "run_times": {"relaxation_and_ground_state": ["The learned potential PET-MAD, first guess at the structure, which DFT may not use (8 atoms): 14 s on 4 vCPUs (Intel Xeon).", "r²SCAN single point, 4 runs (8 atoms): from 16 s (192 k-points, light settings) to 37 s (540 k-points) on 4 vCPUs (AMD EPYC), summing to 96 s.", "r²SCAN relaxation (8 atoms, 240 k-points, 5 steps): 14 s on 16 vCPUs (AMD EPYC).", "r²SCAN single point with band energies (8 atoms, 240 k-points, bands at 217 k-points): 21 s on 16 vCPUs (AMD EPYC).", "r²SCAN single point with density of states (8 atoms, 108 k-points, 864-point k-mesh for the density of states): 12 s on 16 vCPUs (AMD EPYC).", "r²SCAN+SOC single point with density of states (8 atoms, 108 k-points, 864-point k-mesh for the density of states): 39 s on 16 vCPUs (AMD EPYC).", "Together these used 30 vCPU-minutes."]}}